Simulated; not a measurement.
{"formula": "Sr3Mn2TiO9", "space_group": "P-3m1", "property": "infrared spectrum", "method": {"name": "r²SCAN+U (U = 1.7 eV on Mn and 1.4 eV on Ti), from the harmonic vibrations at Γ and the Born charges, with those charges from Berry phases, and with the electronic permittivity in HSE06", "program": "dft", "known_error": "In our tests of r²SCAN on 200 measured infrared and Raman lines of 41 crystals, half of the frequencies were within 1.6% and nine in ten within 7%, soft ones worst, but no intensity was compared with a measurement; none of those tests was on a magnet."}, "notes": ["In our tests HSE06's electronic permittivity was 5% below the measured one in MnO, and 7 to 25% below PBEsol+U's in four oxides.", "By symmetry, the optical modes are 4A1g + 5Eg, seen in Raman spectra alone; 7A2u + 9Eu, seen in infrared spectra alone; and 2A1u + A2g, seen in neither.", "Only a few kinds of bond are examined in naming a mode's motion, so it may also stretch others.", "The lines are at their harmonic, transverse frequencies. Stability away from Γ wasn't calculated. Intensities are areas, averaged over directions and for a mole of the formula as it's written. A relative one has the largest as 100, and is null where symmetry forbids the line. Brackets give the direction of the field that is absorbed. Only the main shares of the kinetic energy are given.", "The remaining notes are on the crystal's structure and ground state.", "In our tests on oxides, the gap in r²SCAN with a U missed measured ones by 0.5 eV on average, and was about as often too wide as too narrow.", "r²SCAN+U can choose the wrong magnetic order, or give one to a crystal that really has none."], "structure": {"cell": {"a": 5.42, "c": 6.64}, "sites": [["Sr", "1a", 0, 0, 0], ["Sr", "2d", "1/3", "2/3", 0.3279], ["Mn", "2d", "1/3", "2/3", 0.8353], ["Ti", "1b", 0, 0, 0.5], ["O", "3e", 0.5, 0, 0], ["O", "6i", 0.1694, 0.8306, 0.6698]], "relaxed_in": "r²SCAN+U (U = 1.7 eV on Mn and 1.4 eV on Ti)", "starting_structure": "a calculated one from the Alexandria database"}, "values": {"infrared_active_lines": 16, "strongest_line_cm-1": 247, "its_intensity_km_per_mol": 12953, "total_intensity_km_per_mol": 30429, "highest_polar_longitudinal_frequency_cm-1": 801, "lines": [{"frequency_cm-1": 133, "symmetry": "A2u (∥ c)", "relative_intensity": 2, "raman_active": false, "kinetic_energy": "Sr 91%"}, {"frequency_cm-1": 136, "symmetry": "Eu (⊥ c)", "relative_intensity": 1, "raman_active": false, "kinetic_energy": "Sr 86%"}, {"frequency_cm-1": 137, "symmetry": "A1g", "relative_intensity": null, "raman_active": true, "kinetic_energy": "Sr 97%"}, {"frequency_cm-1": 139, "symmetry": "Eg", "relative_intensity": null, "raman_active": true, "kinetic_energy": "Sr 84%"}, {"frequency_cm-1": 146, "symmetry": "A1u", "relative_intensity": null, "raman_active": false, "kinetic_energy": "O 100%"}, {"frequency_cm-1": 164, "symmetry": "Eu (⊥ c)", "relative_intensity": 0, "raman_active": false, "kinetic_energy": "O 85%"}, {"frequency_cm-1": 171, "symmetry": "A2u (∥ c)", "relative_intensity": 8, "raman_active": false, "kinetic_energy": "Sr 52%, O 33%"}, {"frequency_cm-1": 171, "symmetry": "Eu (⊥ c)", "relative_intensity": 15, "raman_active": false, "kinetic_energy": "Sr 51%, O 33%"}, {"frequency_cm-1": 180, "symmetry": "Eg", "relative_intensity": null, "raman_active": true, "kinetic_energy": "O 79%, Sr 15%"}, {"frequency_cm-1": 189, "symmetry": "A2g", "relative_intensity": null, "raman_active": false, "kinetic_energy": "O 100%"}, {"frequency_cm-1": 242, "symmetry": "A2u (∥ c)", "relative_intensity": 49, "raman_active": false, "kinetic_energy": "O 36%, Ti 35%, Mn 23%"}, {"frequency_cm-1": 247, "symmetry": "Eu (⊥ c)", "relative_intensity": 100, "raman_active": false, "kinetic_energy": "O 39%, Ti 38%, Mn 21%"}, {"frequency_cm-1": 296, "symmetry": "Eu (⊥ c)", "relative_intensity": 0, "raman_active": false, "kinetic_energy": "O 100%"}, {"frequency_cm-1": 298, "symmetry": "A1u", "relative_intensity": null, "raman_active": false, "kinetic_energy": "O 100%"}, {"frequency_cm-1": 353, "symmetry": "A1g", "relative_intensity": null, "raman_active": true, "kinetic_energy": "Mn 71%, O 27%"}, {"frequency_cm-1": 377, "symmetry": "A2u (∥ c)", "relative_intensity": 2, "raman_active": false, "kinetic_energy": "O 36%, Mn 34%, Ti 27%"}, {"frequency_cm-1": 378, "symmetry": "Eg", "relative_intensity": null, "raman_active": true, "kinetic_energy": "Mn 66%, O 33%"}, {"frequency_cm-1": 379, "symmetry": "Eu (⊥ c)", "relative_intensity": 3, "raman_active": false, "kinetic_energy": "Mn 39%, Ti 33%, O 27%"}, {"frequency_cm-1": 409, "symmetry": "Eu (⊥ c)", "relative_intensity": 0, "raman_active": false, "kinetic_energy": "O 84%"}, {"frequency_cm-1": 432, "symmetry": "Eg", "relative_intensity": null, "raman_active": true, "kinetic_energy": "O 79%, Mn 21%"}, {"frequency_cm-1": 453, "symmetry": "A2u (∥ c)", "relative_intensity": 1, "raman_active": false, "kinetic_energy": "O 76%"}, {"frequency_cm-1": 473, "symmetry": "A1g", "relative_intensity": null, "raman_active": true, "kinetic_energy": "O 77%, Mn 22%"}, {"frequency_cm-1": 526, "symmetry": "Eu (⊥ c)", "relative_intensity": 33, "raman_active": false, "kinetic_energy": "O 98%", "motion": "stretches Mn–O"}, {"frequency_cm-1": 532, "symmetry": "A2u (∥ c)", "relative_intensity": 16, "raman_active": false, "kinetic_energy": "O 97%", "motion": "stretches Mn–O"}, {"frequency_cm-1": 545, "symmetry": "Eg", "relative_intensity": null, "raman_active": true, "kinetic_energy": "O 97%", "motion": "stretches Mn–O and Ti–O"}, {"frequency_cm-1": 563, "symmetry": "Eu (⊥ c)", "relative_intensity": 2, "raman_active": false, "kinetic_energy": "O 100%", "motion": "stretches Mn–O"}, {"frequency_cm-1": 784, "symmetry": "A2u (∥ c)", "relative_intensity": 0, "raman_active": false, "kinetic_energy": "O 95%", "motion": "stretches Mn–O"}, {"frequency_cm-1": 815, "symmetry": "A1g", "relative_intensity": null, "raman_active": true, "kinetic_energy": "O 96%", "motion": "stretches Mn–O and Ti–O"}]}, "ground_state": {"method": "r²SCAN+U", "program": "dft", "energy_above_hull_meV_per_atom": 11, "magnetic_order": "antiferromagnetic"}, "notes_on_the_results": {"notes": ["The Born charges, as means over directions and each element's atoms, are 2.53 for Sr, 6.10 for Mn, 7.96 for Ti and −3.08 for O. A line's dipole needn't follow from the mean Born charges, since their principal values run from −5.90 to −1.59 for O."]}, "run_times": {"this_property": ["r²SCAN+U finite-difference Γ-point phonons with their ground state (15 atoms, 100 k-points, spin-polarised): 2.3 min on 16 vCPUs (AMD EPYC).", "r²SCAN+U single point with Berry-phase polarisation (15 atoms, 180 k-points, spin-polarised): 36 s on 4 vCPUs (Intel Xeon).", "r²SCAN+U single point with Berry-phase polarisation, 12 runs (15 atoms, 180 k-points, spin-polarised): 11 to 45 s each on 16 vCPUs, summing to 3.8 min.", "HSE06 single point (15 atoms, 36 k-points, spin-polarised): 20 s on 16 vCPUs (AMD EPYC).", "HSE06 DFPT permittivity and Born charges with their ground state (15 atoms, 36 k-points, further k-points of its own for the field's response, spin-polarised): 69 s on 32 vCPUs (AMD EPYC).", "Together these used 2.4 vCPU-hours."]}}